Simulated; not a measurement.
{"formula": "C12H10Cl2N2O2", "space_group": "P-1", "property": "Bader charges", "method": {"name": "r²SCAN+rVV10, with Bader's analysis of the density", "program": "our DFT code", "known_error": "In our tests on over 100 crystals, our DFT code's and VASP's mean charges of an element differed by 0.01 e in the median, and by about 0.3 e at most, in perchlorates, where our DFT code's match a calculation with all the electrons."}, "notes": ["Sites are numbered by element in the order of the structure's list, and are given only where an element's atoms differ by 0.05 e or more.", "A Bader charge is not an oxidation state: in a salt it's usually smaller, and in an alloy it also counts how the atoms share the space.", "Our own script averages the atoms' charges, and gives any maximum of the density on a bond between two like atoms of a non-metal or metalloid to those atoms.", "The remaining notes are on the crystal's structure and ground state.", "In a crystal of molecules, the gap in r²SCAN+rVV10 was typically 35 to 45% narrower than by G₀W₀ in our tests."], "values": {"mean_charges_e": {"C": 0.31, "H": 0.08, "O": -1.2, "N": -0.82, "Cl": -0.23}, "charges_of_unlike_sites_e": {"C1": 0.34, "C2": 0.0, "C3": 0.05, "C4": 0.03, "C5": 0.05, "C6": 0.48, "C7": 0.09, "C8": 1.1, "C9": 0.56, "C10": 0.0, "C11": -0.01, "C12": 1.01, "H1": 0.13, "H2": 0.1, "H3": 0.07, "H4": 0.07, "H5": 0.14, "H6": 0.09, "H7": 0.04, "H8": 0.04, "H9": 0.08, "H10": 0.06, "N1": -0.91, "N2": -0.74}, "mean_basin_volumes_Å3": {"C": 9.4, "H": 6.2, "O": 15.7, "N": 12.6, "Cl": 30.3}}, "structure": {"cell": {"a": 8.01, "b": 8.227, "c": 10.08, "alpha": 77.03, "beta": 84.35, "gamma": 67.74}, "sites": [["C", "2i", 0.0322, 0.2909, 0.4431], ["C", "2i", 0.0381, 0.1503, 0.1576], ["C", "2i", 0.0426, 0.7239, 0.0763], ["C", "2i", 0.0782, 0.811, 0.9485], ["C", "2i", 0.1072, 0.325, 0.8987], ["C", "2i", 0.188, 0.1991, 0.1346], ["C", "2i", 0.2225, 0.2857, 0.0052], ["C", "2i", 0.3006, 0.0624, 0.3558], ["C", "2i", 0.3517, 0.8522, 0.5442], ["C", "2i", 0.4199, 0.8903, 0.4099], ["C", "2i", 0.4245, 0.686, 0.6487], ["C", "2i", 0.4185, 0.2073, 0.6566], ["H", "2i", 0.0105, 0.0802, 0.2569], ["H", "2i", 0.0129, 0.3246, 0.543], ["H", "2i", 0.0712, 0.3905, 0.3703], ["H", "2i", 0.092, 0.7129, 0.5889], ["H", "2i", 0.1371, 0.3892, 0.7979], ["H", "2i", 0.1946, 0.85, 0.9314], ["H", "2i", 0.3497, 0.6999, 0.7444], ["H", "2i", 0.3958, 0.1378, 0.7605], ["H", "2i", 0.4165, 0.5719, 0.615], ["H", "2i", 0.4337, 0.3455, 0.3334], ["O", "2i", 0.3104, 0.1666, 0.2337], ["O", "2i", 0.3082, 0.3545, 0.6064], ["N", "2i", 0.1773, 0.1183, 0.4514], ["N", "2i", 0.2059, 0.9892, 0.5682], ["Cl", "2i", 0.1865, 0.6768, 0.2094], ["Cl", "2i", 0.4124, 0.3407, 0.9759]], "relaxed_in": "r²SCAN+rVV10", "starting_structure": "a measured one from the Crystallography Open Database"}, "ground_state": {"method": "r²SCAN+rVV10", "program": "our DFT code", "energy_above_hull_meV_per_atom": 356, "magnetic_order": "none"}, "notes_on_the_results": {"notes": ["The basins leave out 2% of the cell, where the density is under 0.001 electrons per bohr³."]}, "run_times": {"this_property": ["Our DFT code, r²SCAN+rVV10 single point with Bader charges (56 atoms, 75 k-points): 33 s on 16 vCPUs (AMD EPYC)."]}}